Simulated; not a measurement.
{"formula": "Rh12IrPt3", "space_group": "P4/mmm", "property": "Mössbauer parameters", "of": {"nucleus": "193Ir"}, "method": {"name": "r²SCAN", "program": "dft", "known_error": "These runs use's own PAW data, which differ from the ground state's."}, "notes": ["Spin–orbit coupling is left out, which can move the gradients at and beside Ir and Pt. In our tests it moved some heavy elements' by next to nothing, and Bi's in Bi₂Se₃ by over half."], "structure": {"cell": {"a": 3.828, "c": 15.325}, "sites": [["Rh", "1a", 0, 0, 0], ["Rh", "1b", 0, 0, 0.5], ["Rh", "2g", 0, 0, 0.2488], ["Rh", "4i", 0, 0.5, 0.1223], ["Rh", "4i", 0, 0.5, 0.375], ["Ir", "1c", 0.5, 0.5, 0], ["Pt", "1d", 0.5, 0.5, 0.5], ["Pt", "2h", 0.5, 0.5, 0.2499]], "relaxed_in": "r²SCAN", "starting_structure": "a calculated one from the Alexandria database"}, "values": {"sites": {"Ir": {"isomer_shift_mm_per_s": 0.74, "quadrupole_splitting_mm_per_s": -0.3, "Vzz_1e21_V_per_m2": -1.97, "asymmetry": 0, "Vzz_axis": "along c"}}}, "ground_state": {"method": "r²SCAN", "program": "dft", "energy_above_hull_meV_per_atom": 3, "magnetic_order": "none"}, "notes_on_the_results": {"notes": ["The parameters are for atoms at rest. Velocities are for the γ ray of 73 keV. The splitting has the sign of eQVzz, for the ground level's tabulated quadrupole moment Q of +751 mb (Stone, IAEA, INDC(NDS)-0833, 2021).", "At Ir, a coarser mesh of k-points changes the quadrupole splitting by 0.05 mm/s.", "By Löwdin's projections in the DFT code, Ir's d orbitals hold 7.80 electrons, and dxy + dx²−y² − (dxz + dyz)/2 − dz² is 0.00, with z along the axis of Vzz. These counts move charge from anions to cations, so they compare only between sites with like neighbours, and to about 0.03 electron. A positive imbalance makes Vzz more positive, but uneven p orbitals, which aren't counted, often outweigh it.", "The isomer shift is against Ir metal, from the density at the nucleus by a straight line that is fitted to the measured shifts of 7 sites. So few sites make the known error itself unsure, and five of them are complex ions, which we calculated in salts of our own choice."]}, "run_times": {"this_property": ["r²SCAN single point with electric field gradients (16 atoms, 864 k-points): 87 s on 4 vCPUs (Intel Xeon).", "r²SCAN single point with electric field gradients on a coarser k-mesh as a check (16 atoms, 392 k-points): 55 s on 4 vCPUs (Intel Xeon).", "r²SCAN single point (16 atoms, 864 k-points): 47 s on 16 vCPUs (Intel Xeon).", "Together these used 22 vCPU-minutes."]}}